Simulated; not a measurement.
{"formula": "ScMo5", "space_group": "Cmmm", "property": "electric field gradients and quadrupole couplings", "method": {"name": "r²SCAN", "program": "dft", "known_error": "In our tests on 74 crystals, 83 quadrupole couplings of various elements lay typically 10% from the measured ones, and within 25% four times in five, though small ones can be far off."}, "notes": ["The gradients are for atoms at rest. Vzz is the tensor's principal value of largest size. A coupling is the size of eQVzz/h, for the isotope's tabulated quadrupole moment Q (Stone, IAEA, INDC(NDS)-0833, 2021). A site's number counts its element's sites in the structure's order."], "caution": "Some of these results are doubtful; see the notes after them.", "values": {"sites": {"Sc": {"Vzz_1e21_V_per_m2": 1.11, "asymmetry": 0.45, "Vzz_axis": "along a", "isotope": "45Sc", "quadrupole_coupling_size_MHz": 5.91, "highest_NQR_line_MHz": 1.24}, "Mo1": {"Vzz_1e21_V_per_m2": -1.78, "asymmetry": 0.54, "isotope": "95Mo", "quadrupole_coupling_size_MHz": 0.945, "highest_NQR_line_MHz": 0.27}, "Mo2": {"Vzz_1e21_V_per_m2": -4.47, "asymmetry": 0.09, "isotope": "95Mo", "quadrupole_coupling_size_MHz": 2.38, "highest_NQR_line_MHz": 0.712}, "Mo3": {"Vzz_1e21_V_per_m2": -2.04, "asymmetry": 0.59, "isotope": "95Mo", "quadrupole_coupling_size_MHz": 1.09, "highest_NQR_line_MHz": 0.307}}}, "structure": {"cell": {"a": 4.461, "b": 9.676, "c": 4.505}, "sites": [["Sc", "2a", 0, 0, 0], ["Mo", "2c", 0.5, 0, 0.5], ["Mo", "4i", 0, 0.3241, 0], ["Mo", "4j", 0, 0.1724, 0.5]], "relaxed_in": "r²SCAN", "starting_structure": "a calculated one from the Alexandria database"}, "ground_state": {"method": "r²SCAN", "program": "dft", "energy_above_hull_meV_per_atom": 22, "magnetic_order": "none"}, "notes_on_the_results": {"notes": ["At Mo1, Mo2 and Mo3, a coarser mesh of k-points may change the gradient by up to a quarter, or by 0.04 × 10²¹ V/m² where it is small."]}, "run_times": {"this_property": ["r²SCAN single point with electric field gradients (6 atoms, 3,888 k-points): 15 s on 16 vCPUs (AMD EPYC).", "r²SCAN single point with electric field gradients (6 atoms, 1,890 k-points): 29 s on 4 vCPUs (AMD EPYC).", "Together these used 5.9 vCPU-minutes."]}}